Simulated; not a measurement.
{"formula": "PbTaSe2", "space_group": "P-6m2", "property": "sound speeds, the Debye temperature, and rough estimates of the thermal conductivity", "method": {"name": "Christoffel's equation for sound, starting from the crystal as relaxed in rev-vdW-DF2", "program": "VASP 6.6.1", "run_in": "rev-vdW-DF2", "by_quantity": ["Debye temperature, longitudinal speed of sound, transverse speed of sound: rev-vdW-DF2, from the elastic constants"], "in_general": "The elastic constants, from strained cells in the ground state's own method, give the speeds and the Debye temperature. Cahill's model gives the conductivity of a glass, and Slack's formula a rough one for the crystal, with no scattering calculated and the anharmonicity guessed from Poisson's ratio. In our test on 51 measured crystals, with r²SCAN's elastic constants, Slack's was typically off by a factor of 2.6, either way. The ground state's own program gives the stresses. Our own scripts fit the elastic constants to them, and apply the published formulas."}, "values": {"longitudinal_sound_speed_of_a_polycrystal_in_km/s": 3.17, "shear_sound_speed_of_a_polycrystal_in_km/s": 1.53, "Debye_mean_of_the_sound_speeds_in_km/s": 1.51, "highest_sound_speed_in_any_direction_in_km/s": 4.09, "lowest_sound_speed_in_any_direction_in_km/s": 0.72, "acoustic_impedance_of_a_polycrystal_in_MRayl": 29.5, "Debye_temperature_from_the_elastic_constants_in_K": 155, "least_lattice_thermal_conductivity_at_300_K_by_Cahill's_model_in_W/(m_K)": 0.4, "lattice_thermal_conductivity_at_300_K_by_Slack's_formula_in_W/(m_K)": null}, "structure": {"cell": {"a": 3.457, "c": 9.43}, "sites": [["Pb", "1a", 0, 0, 0], ["Ta", "1d", "1/3", "2/3", 0.5], ["Se", "2g", 0, 0, 0.3236]], "relaxed_in": "rev-vdW-DF2", "starting_structure": "a measured one from the Crystallography Open Database"}, "notes_on_the_results": {"notes": ["Sound, from the elastic constants by VASP's rev-vdW-DF2: in a polycrystal 3.17 km/s lengthwise and 1.53 in shear, from a bulk modulus of 64.4 GPa, a shear modulus of 21.8 GPa and a density of 9.29 g/cm³. Its acoustic impedance is 29.5 MRayl.", "The three waves' speeds in km/s are 3.73, 2.21 and 0.72 along a; 4.09, 0.72 and 0.72 along c. Over all directions they range from 0.72 to 4.09.", "Debye temperature: 155 K, from a mean speed of 1.51 km/s, which is over the single crystal's directions and weights the slowest waves most.", "Cahill's model gives 0.40 W/(m K) at 300 K for the conductivity that its lattice would have as a glass, which is roughly the least that it could have.", "In rev-vdW-DF2 it is a metal, whose electrons carry and scatter heat, so Slack's estimate is left out."]}, "run_times": {"this_calculation": ["The learned potential PET-OMat, finite-difference Hessian to precondition DFT's relaxation, 4 runs (4 atoms): 7 to 9 s each on 4 vCPUs (Intel Xeon), summing to 32 s.", "VASP, rev-vdW-DF2 relaxation in a fixed cell for the elastic constants, 4 runs (4 atoms, 3,528 k-points): from 3.5 min to 20 min (both of those: 3 steps) on 16 vCPUs, summing to 46 min.", "Together these used 12 vCPU-hours."]}}